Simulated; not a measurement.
{"material": "amorphous Si₀.₉Lu₀.₁O₁.₉₅ on GaN", "family": "amorphous insulators on GaN and silicon carbide", "design": {"channel": "GaN", "host": "Si", "guest": "Lu", "share": 0.1, "nitrogen": 0}, "what": "one periodic stack of amorphous Si₀.₉Lu₀.₁O₁.₉₅ and GaN(0001), with two interfaces", "formula": "Ga120Lu4H18N120O87Si36", "method": "Quenched from the melt with the learned potential PET-MAD, and partly relaxed in r²SCAN with the channel's inner planes held. The barriers use this stack's line-up, HSE06 edges for the channel, and dielectric-dependent PBE0 edges for the vibrating glass. The channel is two mirrored halves, whose backs are capped with hydrogen and face each other across a gap.", "check_against_measurements": {"summary": "Barriers for holes were compared with 18 photoemission values from three groups, mostly of simple oxides on GaN. A change of insulator within one group's values was 0.63 eV off, against 1.03 eV for predicting no change, but among the metal oxides alone it was hardly better than predicting no change. Barriers for electrons failed the same check (1.6 eV off, no better than no change), and oxynitrides, the interface's own dipole and the other properties are unchecked.", "properties": {"barrier for holes": {"bar": "missed, with an error in a change of 0.63 eV, where 0.5 was allowed and predicting no change gives 1.03", "least_change_taken_as_resolved": "0.65 eV"}}, "failed": {"barrier for electrons": "an error in a change of 1.63 eV, against a bar of 0.50 and 1.60 for predicting no change"}}, "known_limit": "Against 12 measured cases on GaN and SiC, ten of this method's conduction edges were within about 0.8 eV, as often high as low. MgO's was about 3 eV too low, and that of an oxide of Al and Ti 1.5 eV too high. So a change in the barrier for electrons between insulators was no better than predicting none.", "caveats": ["By our own rule, a cell is partly crystallised if its cations' strongest Bragg peak is over half a perfect crystal's. Glassy ones have 0.15 to 0.4 of it, and some lie between.", "The hybrid's gaps of these glasses can miss those of real films by about 2 eV either way. Silica's is 9.9 eV against a measured 8.9 (Afanas'ev and Stesmans, 2000), and MgO's barriers on GaN are 2.3 eV for holes and 0.1 for electrons, against a measured 1.2 and 2.8 (Supardan and colleagues, 2019)."], "against_photoemission": "This very pair wasn't compared. In the check's SiO₂ on GaN, the barrier for holes is within 0.1 eV of the median of 2 series of measurements (whose values span 1.2 eV). This design may miss by another amount.", "quench_ps": 13.8, "partly_crystallised": false, "strongest_bragg_peak_of_the_cations": 0.236, "barriers_ev": {"electrons": 3.944, "holes": 1.81}, "r2scan_gap_at_one_k_point_ev": 2.087, "largest_force_left_ev_angstrom": 0.088, "structure_from_learned_potential": {"lattice_angstrom": [[9.567, 5.524, 0.0], [-9.567, 5.524, 0.0], [0.0, 0.0, 47.224]], "sites_fractional": [["Ga", 0.0057, 0.505, 0.5922], ["Ga", 0.1787, 0.8392, 0.598], ["Ga", 0.0074, 0.0011, 0.5885], ["Ga", 0.166, 0.3303, 0.5945], ["Ga", 0.3358, 0.6726, 0.5966], ["Ga", 0.3448, 0.1754, 0.5911], ["Ga", 0.4963, 0.5159, 0.5947], ["Ga", 0.6761, 0.8397, 0.598], ["Ga", 0.5043, 0.0034, 0.5876], ["Ga", 0.6705, 0.3409, 0.5945], ["Ga", 0.8384, 0.6675, 0.5955], ["Ga", 0.8362, 0.1697, 0.5954], ["N", 0.1679, 0.6712, 0.5794], ["N", 0.3382, 0.0018, 0.5792], ["N", 0.1729, 0.168, 0.5793], ["N", 0.3248, 0.5005, 0.58], ["N", 0.5072, 0.8358, 0.5821], ["N", 0.5088, 0.3517, 0.5806], ["N", 0.673, 0.6739, 0.5825], ["N", 0.84, 0.0044, 0.5806], ["N", 0.6695, 0.172, 0.5805], ["N", 0.8383, 0.504, 0.5795], ["N", 0.0043, 0.8324, 0.5813], ["N", 0.0008, 0.3343, 0.5812], ["Ga", 0.167, 0.6676, 0.5391], ["Ga", 0.3317, 0.9986, 0.5382], ["Ga", 0.1679, 0.1678, 0.5381], ["Ga", 0.3318, 0.5, 0.5392], ["Ga", 0.5005, 0.8312, 0.5394], ["Ga", 0.5025, 0.3373, 0.5392], ["Ga", 0.6681, 0.6678, 0.5403], ["Ga", 0.8327, 0.0, 0.5391], ["Ga", 0.6685, 0.169, 0.5387], ["Ga", 0.8343, 0.501, 0.539], ["Ga", 0.0006, 0.8311, 0.5394], ["Ga", 0.0003, 0.3336, 0.5395], ["N", 0.0, 0.5, 0.5256], ["N", 0.1667, 0.8333, 0.5256], ["N", 0.0, 0.0, 0.5256], ["N", 0.1667, 0.3333, 0.5256], ["N", 0.3333, 0.6667, 0.5256], ["N", 0.3333, 0.1667, 0.5256], ["N", 0.5, 0.5, 0.5256], ["N", 0.6667, 0.8333, 0.5256], ["N", 0.5, 0.0, 0.5256], ["N", 0.6667, 0.3333, 0.5256], ["N", 0.8333, 0.6667, 0.5256], ["N", 0.8333, 0.1667, 0.5256], ["Ga", 0.0, 0.5, 0.4841], ["Ga", 0.1667, 0.8333, 0.4841], ["Ga", 0.0, 0.0, 0.4841], ["Ga", 0.1667, 0.3333, 0.4841], ["Ga", 0.3333, 0.6667, 0.4841], ["Ga", 0.3333, 0.1667, 0.4841], ["Ga", 0.5, 0.5, 0.4841], ["Ga", 0.6667, 0.8333, 0.4841], ["Ga", 0.5, 0.0, 0.4841], ["Ga", 0.6667, 0.3333, 0.4841], ["Ga", 0.8333, 0.6667, 0.4841], ["Ga", 0.8333, 0.1667, 0.4841], ["N", 0.1667, 0.6667, 0.4706], ["N", 0.3333, 1.0, 0.4706], ["N", 0.1667, 0.1667, 0.4706], ["N", 0.3333, 0.5, 0.4706], ["N", 0.5, 0.8333, 0.4706], ["N", 0.5, 0.3333, 0.4706], ["N", 0.6667, 0.6667, 0.4706], ["N", 0.8333, 1.0, 0.4706], ["N", 0.6667, 0.1667, 0.4706], ["N", 0.8333, 0.5, 0.4706], ["N", 0.0, 0.8333, 0.4706], ["N", 1.0, 0.3333, 0.4706], ["Ga", 0.1667, 0.6667, 0.4291], ["Ga", 0.3333, 1.0, 0.4291], ["Ga", 0.1667, 0.1667, 0.4291], ["Ga", 0.3333, 0.5, 0.4291], ["Ga", 0.5, 0.8333, 0.4291], ["Ga", 0.5, 0.3333, 0.4291], ["Ga", 0.6667, 0.6667, 0.4291], ["Ga", 0.8333, 1.0, 0.4291], ["Ga", 0.6667, 0.1667, 0.4291], ["Ga", 0.8333, 0.5, 0.4291], ["Ga", 0.0, 0.8333, 0.4291], ["Ga", 1.0, 0.3333, 0.4291], ["N", 0.0, 0.5, 0.4156], ["N", 0.1667, 0.8333, 0.4156], ["N", 0.0, 0.0, 0.4156], ["N", 0.1667, 0.3333, 0.4156], ["N", 0.3333, 0.6667, 0.4156], ["N", 0.3333, 0.1667, 0.4156], ["N", 0.5, 0.5, 0.4156], ["N", 0.6667, 0.8333, 0.4156], ["N", 0.5, 0.0, 0.4156], ["N", 0.6667, 0.3333, 0.4156], ["N", 0.8333, 0.6667, 0.4156], ["N", 0.8333, 0.1667, 0.4156], ["Ga", 0.0, 0.5, 0.3742], ["Ga", 0.1667, 0.8333, 0.3742], ["Ga", 0.0, 0.0, 0.3742], ["Ga", 0.1667, 0.3333, 0.3742], ["Ga", 0.3333, 0.6667, 0.3742], ["Ga", 0.3333, 0.1667, 0.3742], ["Ga", 0.5, 0.5, 0.3742], ["Ga", 0.6667, 0.8333, 0.3742], ["Ga", 0.5, 0.0, 0.3742], ["Ga", 0.6667, 0.3333, 0.3742], ["Ga", 0.8333, 0.6667, 0.3742], ["Ga", 0.8333, 0.1667, 0.3742], ["N", 0.1667, 0.6667, 0.3606], ["N", 0.3333, 1.0, 0.3606], ["N", 0.1667, 0.1667, 0.3606], ["N", 0.3333, 0.5, 0.3606], ["N", 0.5, 0.8333, 0.3606], ["N", 0.5, 0.3333, 0.3606], ["N", 0.6667, 0.6667, 0.3606], ["N", 0.8333, 1.0, 0.3606], ["N", 0.6667, 0.1667, 0.3606], ["N", 0.8333, 0.5, 0.3606], ["N", 0.0, 0.8333, 0.3606], ["N", 1.0, 0.3333, 0.3606], ["H", 0.3333, 1.0, 0.339], ["H", 0.1667, 0.1667, 0.339], ["H", 0.3333, 0.5, 0.339], ["H", 0.5, 0.8333, 0.339], ["H", 0.6667, 0.6667, 0.339], ["H", 0.6667, 0.1667, 0.339], ["H", 0.8333, 0.5, 0.339], ["H", 0.0, 0.8333, 0.339], ["H", 1.0, 0.3333, 0.339], ["Ga", 0.9888, 0.491, 0.9979], ["Ga", 0.1629, 0.8317, 0.0053], ["Ga", 0.0004, 0.0098, 0.0013], ["Ga", 0.1575, 0.329, 0.9994], ["Ga", 0.333, 0.6635, 0.9993], ["Ga", 0.3279, 0.1659, 0.0027], ["Ga", 0.4944, 0.4936, 0.0027], ["Ga", 0.6702, 0.8345, 0.0035], ["Ga", 0.4925, 0.9955, 0.9957], ["Ga", 0.6597, 0.3318, 0.9981], ["Ga", 0.8287, 0.66, 0.9992], ["Ga", 0.8221, 0.1596, 0.0003], ["N", 0.1631, 0.6622, 0.0112], ["N", 0.3303, 0.9974, 0.0133], ["N", 0.1671, 0.1715, 0.0158], ["N", 0.3297, 0.4991, 0.0138], ["N", 0.4973, 0.8325, 0.012], ["N", 0.4967, 0.3305, 0.0153], ["N", 0.662, 0.6628, 0.0142], ["N", 0.8322, 0.0007, 0.0158], ["N", 0.6536, 0.1623, 0.0125], ["N", 0.827, 0.4946, 0.0138], ["N", 0.9967, 0.8353, 0.0122], ["N", 0.9892, 0.3271, 0.0131], ["Ga", 0.1658, 0.664, 0.0549], ["Ga", 0.3352, 0.0011, 0.0553], ["Ga", 0.1671, 0.1682, 0.056], ["Ga", 0.3329, 0.4995, 0.0551], ["Ga", 0.4994, 0.834, 0.0544], ["Ga", 0.501, 0.3333, 0.0557], ["Ga", 0.6663, 0.6657, 0.0554], ["Ga", 0.8337, 0.0012, 0.0561], ["Ga", 0.6645, 0.1665, 0.054], ["Ga", 0.8318, 0.4983, 0.0545], ["Ga", 0.9979, 0.8336, 0.0551], ["Ga", 0.9982, 0.3321, 0.0544], ["N", 0.0, 0.5, 0.0686], ["N", 0.1667, 0.8333, 0.0686], ["N", 0.0, 0.0, 0.0686], ["N", 0.1667, 0.3333, 0.0686], ["N", 0.3333, 0.6667, 0.0686], ["N", 0.3333, 0.1667, 0.0686], ["N", 0.5, 0.5, 0.0686], ["N", 0.6667, 0.8333, 0.0686], ["N", 0.5, 0.0, 0.0686], ["N", 0.6667, 0.3333, 0.0686], ["N", 0.8333, 0.6667, 0.0686], ["N", 0.8333, 0.1667, 0.0686], ["Ga", 0.0, 0.5, 0.11], ["Ga", 0.1667, 0.8333, 0.11], ["Ga", 0.0, 0.0, 0.11], ["Ga", 0.1667, 0.3333, 0.11], ["Ga", 0.3333, 0.6667, 0.11], ["Ga", 0.3333, 0.1667, 0.11], ["Ga", 0.5, 0.5, 0.11], ["Ga", 0.6667, 0.8333, 0.11], ["Ga", 0.5, 0.0, 0.11], ["Ga", 0.6667, 0.3333, 0.11], ["Ga", 0.8333, 0.6667, 0.11], ["Ga", 0.8333, 0.1667, 0.11], ["N", 0.1667, 0.6667, 0.1235], ["N", 0.3333, 1.0, 0.1235], ["N", 0.1667, 0.1667, 0.1235], ["N", 0.3333, 0.5, 0.1235], ["N", 0.5, 0.8333, 0.1235], ["N", 0.5, 0.3333, 0.1235], ["N", 0.6667, 0.6667, 0.1235], ["N", 0.8333, 1.0, 0.1235], ["N", 0.6667, 0.1667, 0.1235], ["N", 0.8333, 0.5, 0.1235], ["N", 0.0, 0.8333, 0.1235], ["N", 1.0, 0.3333, 0.1235], ["Ga", 0.1667, 0.6667, 0.165], ["Ga", 0.3333, 1.0, 0.165], ["Ga", 0.1667, 0.1667, 0.165], ["Ga", 0.3333, 0.5, 0.165], ["Ga", 0.5, 0.8333, 0.165], ["Ga", 0.5, 0.3333, 0.165], ["Ga", 0.6667, 0.6667, 0.165], ["Ga", 0.8333, 1.0, 0.165], ["Ga", 0.6667, 0.1667, 0.165], ["Ga", 0.8333, 0.5, 0.165], ["Ga", 0.0, 0.8333, 0.165], ["Ga", 1.0, 0.3333, 0.165], ["N", 0.0, 0.5, 0.1785], ["N", 0.1667, 0.8333, 0.1785], ["N", 0.0, 0.0, 0.1785], ["N", 0.1667, 0.3333, 0.1785], ["N", 0.3333, 0.6667, 0.1785], ["N", 0.3333, 0.1667, 0.1785], ["N", 0.5, 0.5, 0.1785], ["N", 0.6667, 0.8333, 0.1785], ["N", 0.5, 0.0, 0.1785], ["N", 0.6667, 0.3333, 0.1785], ["N", 0.8333, 0.6667, 0.1785], ["N", 0.8333, 0.1667, 0.1785], ["Ga", 0.0, 0.5, 0.22], ["Ga", 0.1667, 0.8333, 0.22], ["Ga", 0.0, 0.0, 0.22], ["Ga", 0.1667, 0.3333, 0.22], ["Ga", 0.3333, 0.6667, 0.22], ["Ga", 0.3333, 0.1667, 0.22], ["Ga", 0.5, 0.5, 0.22], ["Ga", 0.6667, 0.8333, 0.22], ["Ga", 0.5, 0.0, 0.22], ["Ga", 0.6667, 0.3333, 0.22], ["Ga", 0.8333, 0.6667, 0.22], ["Ga", 0.8333, 0.1667, 0.22], ["N", 0.1667, 0.6667, 0.2335], ["N", 0.3333, 1.0, 0.2335], ["N", 0.1667, 0.1667, 0.2335], ["N", 0.3333, 0.5, 0.2335], ["N", 0.5, 0.8333, 0.2335], ["N", 0.5, 0.3333, 0.2335], ["N", 0.6667, 0.6667, 0.2335], ["N", 0.8333, 1.0, 0.2335], ["N", 0.6667, 0.1667, 0.2335], ["N", 0.8333, 0.5, 0.2335], ["N", 0.0, 0.8333, 0.2335], ["N", 1.0, 0.3333, 0.2335], ["H", 0.3333, 1.0, 0.2551], ["H", 0.1667, 0.1667, 0.2551], ["H", 0.3333, 0.5, 0.2551], ["H", 0.5, 0.8333, 0.2551], ["H", 0.6667, 0.6667, 0.2551], ["H", 0.6667, 0.1667, 0.2551], ["H", 0.8333, 0.5, 0.2551], ["H", 0.0, 0.8333, 0.2551], ["H", 1.0, 0.3333, 0.2551], ["O", 0.2599, 0.5683, 0.6626], ["O", 0.635, 0.7911, 0.7289], ["O", 0.545, 0.9016, 0.865], ["O", 0.3186, 0.4722, 0.9202], ["O", 0.2404, 0.1587, 0.8056], ["O", 0.7446, 0.4834, 0.8216], ["Si", 0.3796, 0.4679, 0.8497], ["Si", 0.7377, 0.9846, 0.9448], ["O", 0.174, 0.9345, 0.6301], ["O", 0.1182, 0.2742, 0.6872], ["O", 0.4429, 0.9103, 0.7917], ["O", 0.5927, 0.907, 0.9274], ["Si", 0.3988, 0.7611, 0.871], ["Si", 0.0495, 0.83, 0.9121], ["O", 0.4607, 0.1378, 0.8095], ["O", 0.2146, 0.9041, 0.9086], ["O", 0.1698, 0.9189, 0.7212], ["Si", 0.4925, 0.0702, 0.7824], ["O", 0.9202, 0.5078, 0.7825], ["O", 0.0163, 0.5263, 0.6344], ["O", 0.817, 0.1501, 0.6329], ["O", 0.7322, 0.3633, 0.631], ["O", 0.8582, 0.6445, 0.6339], ["O", 0.5758, 0.1643, 0.9048], ["O", 0.4249, 0.696, 0.7656], ["O", 0.2241, 0.6769, 0.8017], ["O", 0.1647, 0.418, 0.9662], ["O", 0.9483, 0.4956, 0.9613], ["O", 0.9125, 0.7334, 0.7961], ["O", 0.8509, 0.3786, 0.9109], ["Si", 0.5949, 0.7635, 0.762], ["Si", 0.966, 0.5165, 0.9277], ["Si", 0.8474, 0.509, 0.7527], ["Si", 0.3362, 0.7624, 0.7773], ["O", 0.0198, 0.6391, 0.8329], ["Si", 0.1751, 0.6448, 0.6521], ["O", 0.8683, 0.0433, 0.6789], ["O", 0.8082, 0.6486, 0.962], ["Lu", 0.9852, 0.7524, 0.698], ["O", 0.902, 0.1553, 0.7841], ["O", 0.8696, 0.028, 0.924], ["Si", 0.6301, 0.6753, 0.7063], ["O", 0.7505, 0.1075, 0.9644], ["Si", 0.4293, 0.8305, 0.9358], ["O", 0.7164, 0.8779, 0.6353], ["O", 0.7756, 0.6663, 0.8577], ["Si", 0.854, 0.5038, 0.6447], ["O", 0.5243, 0.4658, 0.8502], ["Si", 0.7925, 0.3424, 0.6982], ["O", 0.1438, 0.1841, 0.9163], ["O", 0.6842, 0.4527, 0.7596], ["Si", 0.5656, 0.4951, 0.7575], ["Si", 0.2851, 0.3123, 0.7919], ["O", 0.1595, 0.2875, 0.771], ["Si", 0.8066, 0.7997, 0.8775], ["O", 0.4011, 0.1908, 0.6272], ["Si", 0.8961, 0.5925, 0.8087], ["O", 0.9704, 0.8627, 0.8865], ["O", 0.212, 0.1256, 0.6663], ["Si", 0.4062, 0.5649, 0.659], ["O", 0.9751, 0.6614, 0.917], ["O", 0.6948, 0.3853, 0.8719], ["O", 0.3903, 0.0625, 0.7564], ["O", 0.842, 0.3979, 0.7299], ["Lu", 0.0603, 0.8578, 0.7675], ["O", 0.2038, 0.9038, 0.8144], ["O", 0.3165, 0.0988, 0.8558], ["Si", 0.231, 0.5192, 0.9401], ["Si", 0.2822, 0.3253, 0.9062], ["O", 0.1449, 0.278, 0.6312], ["Si", 0.1819, 0.7504, 0.827], ["O", 0.1201, 0.7055, 0.6757], ["O", 0.765, 0.1652, 0.874], ["O", 0.5501, 0.5258, 0.7244], ["O", 0.4853, 0.4673, 0.9623], ["O", 0.4611, 0.6077, 0.6261], ["Si", 0.4648, 0.3143, 0.9516], ["O", 0.3096, 0.4192, 0.8185], ["O", 0.0281, 0.9181, 0.9385], ["Si", 0.2944, 0.0662, 0.6477], ["O", 0.718, 0.0536, 0.8249], ["Si", 0.0221, 0.0617, 0.9362], ["O", 0.8369, 0.4856, 0.6792], ["O", 0.0253, 0.1115, 0.9685], ["O", 0.8891, 0.2823, 0.6877], ["O", 0.1203, 0.5341, 0.9209], ["O", 0.395, 0.6173, 0.8604], ["Si", 0.755, 0.0163, 0.6536], ["Lu", 0.6569, 0.6585, 0.9427], ["Si", 0.7401, 0.0613, 0.7913], ["O", 0.7831, 0.72, 0.6957], ["O", 0.3668, 0.4044, 0.6641], ["O", 0.6832, 0.9048, 0.7794], ["O", 0.3558, 0.6741, 0.955], ["Si", 0.5264, 0.0575, 0.6855], ["O", 0.6144, 0.9994, 0.6692], ["Si", 0.6851, 0.4997, 0.8517], ["O", 0.4156, 0.3024, 0.9168], ["Si", 0.7089, 0.014, 0.8579], ["O", 0.6293, 0.2203, 0.6952], ["O", 0.0146, 0.0105, 0.7617], ["Si", 0.2102, 0.2703, 0.6613], ["Si", 0.7217, 0.2724, 0.8903], ["O", 0.7931, 0.9292, 0.8634], ["O", 0.3942, 0.0331, 0.667], ["O", 0.6056, 0.3148, 0.9601], ["Si", 0.9577, 0.1886, 0.6966], ["O", 0.281, 0.346, 0.8727], ["O", 0.6572, 0.1347, 0.7766], ["Si", 0.3158, 0.937, 0.7322], ["O", 0.9568, 0.1715, 0.7304], ["O", 0.7102, 0.8485, 0.9649], ["Lu", 0.3718, 0.0958, 0.8963], ["O", 0.3638, 0.7637, 0.9049], ["O", 0.2775, 0.7753, 0.8544], ["Si", 0.3046, 0.0763, 0.8228], ["O", 0.9376, 0.6671, 0.7395], ["O", 0.2535, 0.7934, 0.7522], ["O", 0.6974, 0.7303, 0.903], ["O", 0.6202, 0.6418, 0.7744], ["O", 0.4257, 0.3748, 0.7728], ["O", 0.3271, 0.1822, 0.9642], ["O", 0.5231, 0.6631, 0.6813], ["Si", 0.0103, 0.1524, 0.7612], ["O", 0.2783, 0.7487, 0.6272], ["O", 0.4094, 0.9262, 0.9592], ["O", 0.4454, 0.959, 0.7129]]}, "structure_after_r2scan": {"lattice_angstrom": [[9.567, 5.524, 0.0], [-9.567, 5.524, 0.0], [0.0, 0.0, 47.224]], "sites_fractional": [["Ga", 0.006, 0.5027, 0.5926], ["Ga", 0.1761, 0.838, 0.5969], ["Ga", 0.0059, 0.0001, 0.5891], ["Ga", 0.1666, 0.3266, 0.5952], ["Ga", 0.3349, 0.6695, 0.5964], ["Ga", 0.3439, 0.1728, 0.5913], ["Ga", 0.4967, 0.5121, 0.5952], ["Ga", 0.6762, 0.8365, 0.5978], ["Ga", 0.5035, 0.0012, 0.5883], ["Ga", 0.6707, 0.338, 0.5945], ["Ga", 0.8382, 0.6643, 0.5958], ["Ga", 0.8348, 0.1666, 0.5957], ["N", 0.1673, 0.6704, 0.5796], ["N", 0.3379, 1.0, 0.5789], ["N", 0.1727, 0.1655, 0.5792], ["N", 0.3247, 0.4984, 0.5803], ["N", 0.5068, 0.8334, 0.5822], ["N", 0.5086, 0.3487, 0.5808], ["N", 0.6731, 0.6708, 0.5823], ["N", 0.8389, 0.0024, 0.5804], ["N", 0.6693, 0.1695, 0.5805], ["N", 0.8388, 0.5017, 0.5795], ["N", 0.0027, 0.8312, 0.5813], ["N", 0.0015, 0.3318, 0.5817], ["Ga", 0.1667, 0.6675, 0.5393], ["Ga", 0.3321, 0.9987, 0.5382], ["Ga", 0.1677, 0.1676, 0.5382], ["Ga", 0.3316, 0.4997, 0.5395], ["Ga", 0.5007, 0.8311, 0.5396], ["Ga", 0.5026, 0.3372, 0.5395], ["Ga", 0.6682, 0.6674, 0.5405], ["Ga", 0.8328, 0.0, 0.5393], ["Ga", 0.6683, 0.1686, 0.5389], ["Ga", 0.8344, 0.5009, 0.5391], ["Ga", 0.0001, 0.8311, 0.5395], ["Ga", 0.0005, 0.3333, 0.5399], ["N", 0.0, 0.5, 0.5256], ["N", 0.1667, 0.8333, 0.5256], ["N", 0.0, 0.0, 0.5256], ["N", 0.1667, 0.3333, 0.5256], ["N", 0.3333, 0.6667, 0.5256], ["N", 0.3333, 0.1667, 0.5256], ["N", 0.5, 0.5, 0.5256], ["N", 0.6667, 0.8333, 0.5256], ["N", 0.5, 0.0, 0.5256], ["N", 0.6667, 0.3333, 0.5256], ["N", 0.8333, 0.6667, 0.5256], ["N", 0.8333, 0.1667, 0.5256], ["Ga", 0.0, 0.5, 0.4841], ["Ga", 0.1667, 0.8333, 0.4841], ["Ga", 0.0, 0.0, 0.4841], ["Ga", 0.1667, 0.3333, 0.4841], ["Ga", 0.3333, 0.6667, 0.4841], ["Ga", 0.3333, 0.1667, 0.4841], ["Ga", 0.5, 0.5, 0.4841], ["Ga", 0.6667, 0.8333, 0.4841], ["Ga", 0.5, 0.0, 0.4841], ["Ga", 0.6667, 0.3333, 0.4841], ["Ga", 0.8333, 0.6667, 0.4841], ["Ga", 0.8333, 0.1667, 0.4841], ["N", 0.1667, 0.6667, 0.4706], ["N", 0.3333, 1.0, 0.4706], ["N", 0.1667, 0.1667, 0.4706], ["N", 0.3333, 0.5, 0.4706], ["N", 0.5, 0.8333, 0.4706], ["N", 0.5, 0.3333, 0.4706], ["N", 0.6667, 0.6667, 0.4706], ["N", 0.8333, 1.0, 0.4706], ["N", 0.6667, 0.1667, 0.4706], ["N", 0.8333, 0.5, 0.4706], ["N", 0.0, 0.8333, 0.4706], ["N", 1.0, 0.3333, 0.4706], ["Ga", 0.1667, 0.6667, 0.4291], ["Ga", 0.3333, 1.0, 0.4291], ["Ga", 0.1667, 0.1667, 0.4291], ["Ga", 0.3333, 0.5, 0.4291], ["Ga", 0.5, 0.8333, 0.4291], ["Ga", 0.5, 0.3333, 0.4291], ["Ga", 0.6667, 0.6667, 0.4291], ["Ga", 0.8333, 1.0, 0.4291], ["Ga", 0.6667, 0.1667, 0.4291], ["Ga", 0.8333, 0.5, 0.4291], ["Ga", 0.0, 0.8333, 0.4291], ["Ga", 1.0, 0.3333, 0.4291], ["N", 0.0, 0.5, 0.4156], ["N", 0.1667, 0.8333, 0.4156], ["N", 0.0, 0.0, 0.4156], ["N", 0.1667, 0.3333, 0.4156], ["N", 0.3333, 0.6667, 0.4156], ["N", 0.3333, 0.1667, 0.4156], ["N", 0.5, 0.5, 0.4156], ["N", 0.6667, 0.8333, 0.4156], ["N", 0.5, 0.0, 0.4156], ["N", 0.6667, 0.3333, 0.4156], ["N", 0.8333, 0.6667, 0.4156], ["N", 0.8333, 0.1667, 0.4156], ["Ga", 0.0, 0.5, 0.3742], ["Ga", 0.1667, 0.8333, 0.3742], ["Ga", 0.0, 0.0, 0.3742], ["Ga", 0.1667, 0.3333, 0.3742], ["Ga", 0.3333, 0.6667, 0.3742], ["Ga", 0.3333, 0.1667, 0.3742], ["Ga", 0.5, 0.5, 0.3742], ["Ga", 0.6667, 0.8333, 0.3742], ["Ga", 0.5, 0.0, 0.3742], ["Ga", 0.6667, 0.3333, 0.3742], ["Ga", 0.8333, 0.6667, 0.3742], ["Ga", 0.8333, 0.1667, 0.3742], ["N", 0.1667, 0.6667, 0.3606], ["N", 0.3333, 1.0, 0.3606], ["N", 0.1667, 0.1667, 0.3606], ["N", 0.3333, 0.5, 0.3606], ["N", 0.5, 0.8333, 0.3606], ["N", 0.5, 0.3333, 0.3606], ["N", 0.6667, 0.6667, 0.3606], ["N", 0.8333, 1.0, 0.3606], ["N", 0.6667, 0.1667, 0.3606], ["N", 0.8333, 0.5, 0.3606], ["N", 0.0, 0.8333, 0.3606], ["N", 1.0, 0.3333, 0.3606], ["H", 0.3333, 1.0, 0.339], ["H", 0.1667, 0.1667, 0.339], ["H", 0.3333, 0.5, 0.339], ["H", 0.5, 0.8333, 0.339], ["H", 0.6667, 0.6667, 0.339], ["H", 0.6667, 0.1667, 0.339], ["H", 0.8333, 0.5, 0.339], ["H", 0.0, 0.8333, 0.339], ["H", 1.0, 0.3333, 0.339], ["Ga", 0.9894, 0.491, 0.9977], ["Ga", 0.1649, 0.8327, 0.0045], ["Ga", 0.0019, 0.0103, 0.0011], ["Ga", 0.1589, 0.3296, 0.9994], ["Ga", 0.3343, 0.6639, 0.9991], ["Ga", 0.3295, 0.1666, 0.0024], ["Ga", 0.4958, 0.4943, 0.0025], ["Ga", 0.6722, 0.8351, 0.0032], ["Ga", 0.4937, 0.9951, 0.9957], ["Ga", 0.6614, 0.3325, 0.9978], ["Ga", 0.8302, 0.6606, 0.999], ["Ga", 0.8235, 0.1602, 0.9999], ["N", 0.1642, 0.6626, 0.0111], ["N", 0.3321, 0.9982, 0.0132], ["N", 0.1687, 0.1721, 0.0157], ["N", 0.3311, 0.4998, 0.0138], ["N", 0.4989, 0.8326, 0.0121], ["N", 0.4984, 0.3313, 0.0152], ["N", 0.6631, 0.6635, 0.0142], ["N", 0.8339, 0.0017, 0.0157], ["N", 0.6553, 0.1628, 0.0123], ["N", 0.8284, 0.4952, 0.0138], ["N", 0.9986, 0.8361, 0.0122], ["N", 0.9907, 0.3276, 0.0131], ["Ga", 0.1659, 0.6641, 0.0546], ["Ga", 0.3353, 0.0012, 0.0551], ["Ga", 0.1673, 0.1683, 0.0558], ["Ga", 0.333, 0.4996, 0.0549], ["Ga", 0.4997, 0.834, 0.0543], ["Ga", 0.501, 0.3334, 0.0555], ["Ga", 0.6663, 0.6658, 0.0552], ["Ga", 0.8339, 0.0014, 0.0559], ["Ga", 0.6646, 0.1666, 0.0538], ["Ga", 0.8318, 0.4984, 0.0544], ["Ga", 0.9982, 0.8337, 0.0549], ["Ga", 0.9982, 0.3321, 0.0543], ["N", 0.0, 0.5, 0.0686], ["N", 0.1667, 0.8333, 0.0686], ["N", 0.0, 0.0, 0.0686], ["N", 0.1667, 0.3333, 0.0686], ["N", 0.3333, 0.6667, 0.0686], ["N", 0.3333, 0.1667, 0.0686], ["N", 0.5, 0.5, 0.0686], ["N", 0.6667, 0.8333, 0.0686], ["N", 0.5, 0.0, 0.0686], ["N", 0.6667, 0.3333, 0.0686], ["N", 0.8333, 0.6667, 0.0686], ["N", 0.8333, 0.1667, 0.0686], ["Ga", 0.0, 0.5, 0.11], ["Ga", 0.1667, 0.8333, 0.11], ["Ga", 0.0, 0.0, 0.11], ["Ga", 0.1667, 0.3333, 0.11], ["Ga", 0.3333, 0.6667, 0.11], ["Ga", 0.3333, 0.1667, 0.11], ["Ga", 0.5, 0.5, 0.11], ["Ga", 0.6667, 0.8333, 0.11], ["Ga", 0.5, 0.0, 0.11], ["Ga", 0.6667, 0.3333, 0.11], ["Ga", 0.8333, 0.6667, 0.11], ["Ga", 0.8333, 0.1667, 0.11], ["N", 0.1667, 0.6667, 0.1235], ["N", 0.3333, 1.0, 0.1235], ["N", 0.1667, 0.1667, 0.1235], ["N", 0.3333, 0.5, 0.1235], ["N", 0.5, 0.8333, 0.1235], ["N", 0.5, 0.3333, 0.1235], ["N", 0.6667, 0.6667, 0.1235], ["N", 0.8333, 1.0, 0.1235], ["N", 0.6667, 0.1667, 0.1235], ["N", 0.8333, 0.5, 0.1235], ["N", 0.0, 0.8333, 0.1235], ["N", 1.0, 0.3333, 0.1235], ["Ga", 0.1667, 0.6667, 0.165], ["Ga", 0.3333, 1.0, 0.165], ["Ga", 0.1667, 0.1667, 0.165], ["Ga", 0.3333, 0.5, 0.165], ["Ga", 0.5, 0.8333, 0.165], ["Ga", 0.5, 0.3333, 0.165], ["Ga", 0.6667, 0.6667, 0.165], ["Ga", 0.8333, 1.0, 0.165], ["Ga", 0.6667, 0.1667, 0.165], ["Ga", 0.8333, 0.5, 0.165], ["Ga", 0.0, 0.8333, 0.165], ["Ga", 1.0, 0.3333, 0.165], ["N", 0.0, 0.5, 0.1785], ["N", 0.1667, 0.8333, 0.1785], ["N", 0.0, 0.0, 0.1785], ["N", 0.1667, 0.3333, 0.1785], ["N", 0.3333, 0.6667, 0.1785], ["N", 0.3333, 0.1667, 0.1785], ["N", 0.5, 0.5, 0.1785], ["N", 0.6667, 0.8333, 0.1785], ["N", 0.5, 0.0, 0.1785], ["N", 0.6667, 0.3333, 0.1785], ["N", 0.8333, 0.6667, 0.1785], ["N", 0.8333, 0.1667, 0.1785], ["Ga", 0.0, 0.5, 0.22], ["Ga", 0.1667, 0.8333, 0.22], ["Ga", 0.0, 0.0, 0.22], ["Ga", 0.1667, 0.3333, 0.22], ["Ga", 0.3333, 0.6667, 0.22], ["Ga", 0.3333, 0.1667, 0.22], ["Ga", 0.5, 0.5, 0.22], ["Ga", 0.6667, 0.8333, 0.22], ["Ga", 0.5, 0.0, 0.22], ["Ga", 0.6667, 0.3333, 0.22], ["Ga", 0.8333, 0.6667, 0.22], ["Ga", 0.8333, 0.1667, 0.22], ["N", 0.1667, 0.6667, 0.2335], ["N", 0.3333, 1.0, 0.2335], ["N", 0.1667, 0.1667, 0.2335], ["N", 0.3333, 0.5, 0.2335], ["N", 0.5, 0.8333, 0.2335], ["N", 0.5, 0.3333, 0.2335], ["N", 0.6667, 0.6667, 0.2335], ["N", 0.8333, 1.0, 0.2335], ["N", 0.6667, 0.1667, 0.2335], ["N", 0.8333, 0.5, 0.2335], ["N", 0.0, 0.8333, 0.2335], ["N", 1.0, 0.3333, 0.2335], ["H", 0.3333, 1.0, 0.2551], ["H", 0.1667, 0.1667, 0.2551], ["H", 0.3333, 0.5, 0.2551], ["H", 0.5, 0.8333, 0.2551], ["H", 0.6667, 0.6667, 0.2551], ["H", 0.6667, 0.1667, 0.2551], ["H", 0.8333, 0.5, 0.2551], ["H", 0.0, 0.8333, 0.2551], ["H", 1.0, 0.3333, 0.2551], ["O", 0.2598, 0.5518, 0.6631], ["O", 0.6436, 0.787, 0.7283], ["O", 0.551, 0.8982, 0.8653], ["O", 0.3191, 0.4696, 0.9199], ["O", 0.2472, 0.1589, 0.8067], ["O", 0.7529, 0.4765, 0.8221], ["Si", 0.3844, 0.4661, 0.8491], ["Si", 0.7418, 0.9848, 0.9446], ["O", 0.1771, 0.924, 0.6305], ["O", 0.1217, 0.2639, 0.6875], ["O", 0.4528, 0.9131, 0.7918], ["O", 0.5954, 0.9048, 0.9277], ["Si", 0.4045, 0.7583, 0.871], ["Si", 0.0515, 0.8255, 0.9117], ["O", 0.4673, 0.1375, 0.81], ["O", 0.217, 0.8966, 0.9094], ["O", 0.1767, 0.9184, 0.7214], ["Si", 0.5019, 0.0731, 0.7828], ["O", 0.9291, 0.5035, 0.7827], ["O", 0.0189, 0.519, 0.6346], ["O", 0.8138, 0.1413, 0.6331], ["O", 0.7354, 0.358, 0.6306], ["O", 0.8621, 0.638, 0.6338], ["O", 0.5802, 0.1619, 0.9057], ["O", 0.4321, 0.7003, 0.7643], ["O", 0.2362, 0.6785, 0.8024], ["O", 0.1657, 0.4136, 0.9658], ["O", 0.945, 0.4876, 0.9612], ["O", 0.9175, 0.7267, 0.7965], ["O", 0.8542, 0.375, 0.9104], ["Si", 0.6016, 0.7643, 0.7613], ["Si", 0.9659, 0.5123, 0.9277], ["Si", 0.8535, 0.5048, 0.7532], ["Si", 0.3451, 0.7653, 0.7777], ["O", 0.0277, 0.6359, 0.8331], ["Si", 0.179, 0.6328, 0.6527], ["O", 0.874, 0.0367, 0.6785], ["O", 0.808, 0.6474, 0.9621], ["Lu", 0.9915, 0.7472, 0.6982], ["O", 0.9111, 0.1545, 0.7846], ["O", 0.873, 0.0291, 0.9236], ["Si", 0.6345, 0.6669, 0.7065], ["O", 0.7544, 0.1078, 0.9641], ["Si", 0.4318, 0.8278, 0.9358], ["O", 0.7216, 0.8714, 0.635], ["O", 0.7776, 0.6618, 0.8573], ["Si", 0.8567, 0.4969, 0.645], ["O", 0.528, 0.462, 0.8489], ["Si", 0.796, 0.3346, 0.6986], ["O", 0.1486, 0.1816, 0.9159], ["O", 0.6933, 0.4554, 0.7612], ["Si", 0.5727, 0.4949, 0.7587], ["Si", 0.291, 0.3103, 0.7922], ["O", 0.1676, 0.2829, 0.7704], ["Si", 0.8132, 0.7974, 0.8766], ["O", 0.4002, 0.1827, 0.6271], ["Si", 0.9035, 0.5866, 0.8089], ["O", 0.9772, 0.8584, 0.8853], ["O", 0.2158, 0.1133, 0.6672], ["Si", 0.4083, 0.5513, 0.6597], ["O", 0.9746, 0.6573, 0.9172], ["O", 0.6935, 0.3806, 0.8724], ["O", 0.4015, 0.0657, 0.7564], ["O", 0.8411, 0.3907, 0.7303], ["Lu", 0.067, 0.8526, 0.7683], ["O", 0.2111, 0.9024, 0.8147], ["O", 0.3212, 0.0933, 0.8565], ["Si", 0.2327, 0.5168, 0.94], ["Si", 0.286, 0.3239, 0.9057], ["O", 0.1494, 0.2637, 0.6313], ["Si", 0.1892, 0.7492, 0.8273], ["O", 0.1249, 0.695, 0.6762], ["O", 0.766, 0.1616, 0.8736], ["O", 0.5555, 0.5206, 0.7253], ["O", 0.4861, 0.4669, 0.9624], ["O", 0.4644, 0.5934, 0.6271], ["Si", 0.4672, 0.3151, 0.9513], ["O", 0.3122, 0.4192, 0.8182], ["O", 0.0294, 0.9157, 0.9376], ["Si", 0.2981, 0.0564, 0.6478], ["O", 0.7226, 0.0479, 0.8246], ["Si", 0.0248, 0.0599, 0.9357], ["O", 0.8402, 0.4765, 0.6792], ["O", 0.028, 0.1085, 0.968], ["O", 0.894, 0.2752, 0.6885], ["O", 0.1224, 0.5343, 0.9214], ["O", 0.4015, 0.6153, 0.8603], ["Si", 0.7576, 0.0077, 0.6539], ["Lu", 0.6578, 0.6586, 0.9421], ["Si", 0.7481, 0.062, 0.791], ["O", 0.7858, 0.7077, 0.6952], ["O", 0.37, 0.391, 0.6649], ["O", 0.6907, 0.9085, 0.7776], ["O", 0.3578, 0.6711, 0.9552], ["Si", 0.5308, 0.0486, 0.6856], ["O", 0.6176, 0.9868, 0.6701], ["Si", 0.6883, 0.4949, 0.8513], ["O", 0.4211, 0.3047, 0.9167], ["Si", 0.714, 0.0108, 0.8576], ["O", 0.6334, 0.2123, 0.6948], ["O", 0.0216, 0.0059, 0.7627], ["Si", 0.2135, 0.2579, 0.6619], ["Si", 0.7237, 0.2685, 0.8901], ["O", 0.7998, 0.9274, 0.863], ["O", 0.4027, 0.0244, 0.6656], ["O", 0.6077, 0.3156, 0.96], ["Si", 0.9615, 0.18, 0.6971], ["O", 0.2867, 0.3445, 0.8723], ["O", 0.6669, 0.139, 0.7772], ["Si", 0.3223, 0.9384, 0.7329], ["O", 0.9595, 0.1605, 0.7307], ["O", 0.7161, 0.8497, 0.9649], ["Lu", 0.3745, 0.0909, 0.8971], ["O", 0.3686, 0.7589, 0.905], ["O", 0.2837, 0.7748, 0.855], ["Si", 0.3111, 0.0749, 0.8233], ["O", 0.9454, 0.6619, 0.7397], ["O", 0.2585, 0.797, 0.7535], ["O", 0.708, 0.7324, 0.9028], ["O", 0.6243, 0.6428, 0.7749], ["O", 0.434, 0.3734, 0.774], ["O", 0.3298, 0.1825, 0.9639], ["O", 0.525, 0.6519, 0.6817], ["Si", 0.0169, 0.1474, 0.7617], ["O", 0.2835, 0.736, 0.6282], ["O", 0.4109, 0.9225, 0.9594], ["O", 0.4475, 0.9533, 0.713]]}, "definitions": "The barrier for holes is the channel's valence edge less the insulator's, and that for electrons is the insulator's conduction edge less the channel's. By our own rule, the glass's valence edge passes over one filled level for every 20 anions, which in oxides usually puts it 0.2 to 0.7 eV under the highest, and with nitrogen can put it further. Its conduction edge passes over up to as many empty levels that are spread over fewer than ten atoms.", "run_times": ["r²SCAN and HSE06 on the channel's crystal (4 atoms): 11 s on 16 vCPUs (Intel Xeon).", "melt, quench and vibrations of the glass with PET-MAD, 6 runs (115 atoms): 2,272 to 2,447 s each on 4 vCPUs (AMD EPYC).", "r²SCAN relaxation of the glass in the DFT code, 6 runs (115 atoms): 280 to 426 s each on 16 vCPUs (AMD EPYC, Intel Xeon).", "levels of the glass in the DFT code, once with HSE06 and twice with dielectric-dependent PBE0, 6 runs (115 atoms): 407 to 612 s each on 16 vCPUs (AMD EPYC, Intel Xeon).", "melt and quench of the insulator on the channel with PET-MAD, 10 runs (295 atoms): 1,513 to 5,399 s each on 16 vCPUs (AMD EPYC).", "r²SCAN relaxation of the stack in the DFT code, 10 runs (385 atoms): 357 to 681 s each on 16 vCPUs (AMD EPYC, Intel Xeon)."]}